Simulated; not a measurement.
{"formula": "BaSe", "space_group": "Fm-3m", "property": "an insulator's quasiparticle gap, as photoemission measures it", "method": {"name": "a repeat of G₀W₀, starting from the crystal as relaxed in r²SCAN+rVV10", "program": "VASP 6.6.1", "settings": {"start": "r²SCAN"}, "as_run": ["G₀W₀ was repeated only on a coarser k-mesh and with the smaller bases, with no estimate of the repeat's own error. The corrections for finer meshes and for the largest basis are our DFT code's in both results, and are unchecked."], "by_quantity": ["band gap, least direct gap: G₀W₀ from r²SCAN"], "the_first_calculation_in_general": "One step of many-body perturbation theory corrects a starting functional's band edges for screened exchange and correlation. Excitons, phonons and spin–orbit coupling, which usually lower absorption edges, are left out. Started from r²SCAN it averaged 0.1 eV above 24 simple solids' measured gaps, and started from HSE06 0.3, scattering by 0.2. From r²SCAN, shallow filled d levels left gaps too narrow, by 1.4 eV in CuCl and 0.5 in ZnO, probably partly because our basis is incomplete. Our DFT code calculates the quasiparticle levels. Our own scripts extrapolate them in plane waves and k-points, interpolate the corrections onto the crystal's denser bands, and for heavy atoms may estimate spin–orbit coupling from its effect in r²SCAN."}, "caution": "Some of these results are doubtful; see the notes after them.", "values": {"band_gap_by_G₀W₀_from_r²SCAN_in_eV": 3.56, "least_direct_gap_by_G₀W₀_from_r²SCAN_in_eV": 3.77, "excess_of_the_least_direct_gap_over_the_band_gap_by_G₀W₀_from_r²SCAN_in_eV": 0.22}, "structure": {"cell": {"a": 6.608}, "sites": [["Ba", "4a", 0, 0, 0], ["Se", "4b", 0.5, 0.5, 0.5]], "relaxed_in": "r²SCAN+rVV10", "starting_structure": "a measured one from the Crystallography Open Database"}, "notes_on_the_results": {"notes": ["VASP repeated G₀W₀ from r²SCAN on the ground state's structure, with its own PAW files, on 27 k-points. A band edge lies off that mesh, so the two codes are taken to differ there as they do on it. VASP also repeated the runs that extrapolate the basis, up to a cutoff of 260 eV in the screening, on a coarse mesh. The corrections for finer meshes and higher cutoffs are our DFT code's.", "Band gap by G₀W₀: 3.56 eV with VASP's runs in place of those of our DFT code, against 3.59 from our DFT code alone. The least direct gap is 3.77 eV, against 3.80.", "G₀W₀ was repeated only on a coarser k-mesh and with the smaller bases, with no estimate of the repeat's own error. The corrections for finer meshes and for the largest basis are our DFT code's in both results, and are unchecked."]}, "run_times": {"this_calculation": ["VASP, G₀W₀@r²SCAN quasiparticle energies with their ground state, 4 runs (2 atoms): from 26 s (2×2×2 k-mesh, 176 bands, 100 eV screening cutoff) to 84 s (2×2×2 k-mesh, 368 bands, 165 eV screening cutoff) on 16 vCPUs (AMD EPYC), summing to 3.6 min."]}}